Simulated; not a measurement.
{"material": "amorphous Ge₃₆Sb₃₂Te₃₂", "family": "selector and phase-change alloys", "design": {"base": "Ge", "second": "Sb", "second_percent": 32, "third": "Te", "third_percent": 32, "fourth": null, "fourth_percent": 0}, "nominal_atomic_percent": {"Ge": 36.0, "Sb": 32.0, "Te": 32.0}, "method": "One cell of this glass, which learned potentials quenched from the melt and DFT then relaxed. One cell's values scatter about the glass's. The melts were cooled under a load, which was chosen to bring six trial glasses near their measured densities. So fast a quench leaves more disorder than a real glass has, and the composition may really crystallise or unmix. VASP then calculated the cells in r²SCAN+rVV10 at one k-point, without spin. A cell counts as relaxed if no force is over 0.15 eV/Å. A learned potential proposes how the ions follow a strain or a field, and directions in which it slides are pinned. That can leave one cell's modulus a fifth too high. The moduli are Voigt's averages, an upper bound. Neighbours are counted within 0.4 Å of the sum of their covalent radii but not across four-membered rings, and their means are over the atoms. The mean bond length averages each kind of bond's median. The formation energy is from the elements' crystals and molecules, whose runs had their own cutoff and k-meshes, with no correction. The electrons' responses are plain r²SCAN's. The spectrum is of independent electrons on a finer mesh, with the empty bands raised by HSE06's shift. Tauc's line is fitted where α is 100,000 to 400,000 per cm. The index is at 1550 nm, from that spectrum alone. The index leaves out the defects' absorption, below the Tauc gap or under 0.25 eV in r²SCAN. A nearly gapless cell's index can be a fifth from the others'.", "check_against_measurements": {"summary": "Against measurements on chalcogenide films and glasses, this method's mean error, and its root-mean-square error in a change, were: density 3% low and 4% (32 cases, and 1 with no value); Young's modulus 14% low and 20% (32 cases); index 7% high and 11% (18 cases); dielectric constant κ 4% high and 24% (8 cases, and 2 with no value); Tauc gap 22% low and 29% (27 cases). Over amorphous materials of all sorts, they were 1% high and 2% for 50 bond lengths, and 1% high and 13% for 53 coordination numbers. Between like materials the Tauc gap did no better than predicting no change. There were too few cases to judge dielectric constant κ. No formation energy or thermal conductivity was compared.", "properties": {"density": {"bar": "met", "least_change_taken_as_resolved": "10%"}, "Young's modulus": {"bar": "missed, with an error in a change of 20%, against a bar of 13% and 44% for predicting no change", "least_change_taken_as_resolved": "22%"}, "refractive index": {"bar": "missed, with an error in a change of 11%, against a bar of 3.5% and 22% for predicting no change", "least_change_taken_as_resolved": "13%"}, "mean bond length": {"bar": "missed, with an error in a change of 2.7% among films, against a bar of 2% and 22% for predicting no change", "least_change_taken_as_resolved": "4%"}, "mean coordination number": {"bar": "missed, with an error in a change of 13% (15% among films), against a bar of 10% and 69% for predicting no change", "least_change_taken_as_resolved": "17%"}}, "failed": {"Tauc gap, between like materials": "an error in a change of 29%, against a bar of 9% and 24% for predicting no change"}}, "atoms_in_the_cell": {"Ge": 36, "Sb": 32, "Te": 32}, "density_g_per_cm3": 5.634, "youngs_modulus_gpa": 30.679, "mean_coordination": 3.1, "mean_bond_length_angstrom": 2.716, "formation_energy_ev_per_atom": 0.096, "bulk_modulus_gpa": 20.698, "shear_modulus_gpa": 12.242, "failures": [], "structure_from_the_learned_potential": {"cubic_cell_side_angstrom": 14.506, "positions_angstrom": {"Ge": [[8.862, 7.461, 4.171], [5.045, 0.063, 10.094], [4.078, 2.473, 13.258], [4.082, 4.128, 9.632], [6.253, 10.866, 13.164], [12.141, 6.145, 9.242], [0.281, 0.318, 5.574], [12.633, 10.1, 2.22], [10.622, 10.124, 6.163], [12.429, 6.659, 6.842], [7.32, 11.406, 4.204], [3.862, 8.266, 14.482], [11.199, 7.859, 12.393], [7.691, 1.334, 2.673], [5.31, 7.729, 10.535], [8.887, 1.012, 9.791], [3.487, 4.527, 11.974], [0.499, 8.008, 4.152], [12.696, 7.934, 3.298], [13.649, 11.537, 3.946], [11.1, 7.939, 5.177], [11.056, 10.076, 13.461], [9.755, 11.331, 4.164], [6.487, 3.919, 9.063], [12.66, 11.438, 6.25], [7.134, 9.265, 7.454], [2.714, 13.069, 0.289], [13.588, 1.055, 7.67], [3.224, 0.748, 11.62], [14.385, 10.03, 0.44], [7.126, 9.076, 5.0], [5.313, 0.88, 2.119], [5.762, 11.277, 7.818], [6.661, 1.863, 10.389], [0.138, 3.921, 4.199], [12.677, 6.578, 13.97]], "Sb": [[6.559, 13.233, 6.023], [1.859, 12.775, 6.49], [5.175, 5.354, 4.307], [14.188, 0.628, 13.302], [9.261, 7.461, 1.495], [12.063, 3.481, 10.158], [9.003, 13.121, 8.543], [2.994, 6.054, 8.09], [10.495, 3.606, 3.901], [2.34, 10.613, 1.318], [9.982, 0.712, 12.258], [1.634, 13.238, 12.351], [8.789, 1.376, 5.138], [10.091, 10.276, 1.5], [2.794, 8.318, 10.011], [8.912, 6.554, 11.721], [1.191, 5.945, 11.7], [1.605, 10.513, 4.121], [10.842, 1.282, 0.615], [3.663, 2.889, 1.445], [5.389, 13.435, 0.265], [11.279, 12.194, 10.212], [2.302, 2.121, 9.428], [5.278, 11.496, 2.44], [13.422, 11.064, 12.693], [13.654, 14.151, 3.205], [4.039, 0.556, 7.702], [0.041, 10.981, 8.006], [10.613, 13.9, 4.037], [9.536, 9.583, 8.57], [11.691, 5.955, 1.86], [12.456, 0.338, 10.913]], "Te": [[0.191, 7.961, 6.758], [5.666, 5.041, 1.559], [0.543, 7.543, 0.068], [12.811, 4.182, 6.116], [7.974, 5.205, 5.134], [7.384, 9.133, 11.297], [8.897, 3.33, 1.376], [12.998, 2.706, 2.407], [0.538, 13.657, 9.019], [13.673, 4.386, 12.922], [10.069, 2.693, 8.2], [9.489, 6.588, 8.954], [4.365, 14.04, 4.196], [6.527, 12.323, 10.142], [5.917, 2.545, 6.864], [11.612, 13.81, 6.899], [3.642, 10.239, 12.607], [12.916, 8.321, 10.485], [6.121, 6.928, 8.151], [9.476, 11.818, 12.341], [5.302, 6.269, 12.728], [0.499, 4.996, 9.117], [1.929, 2.32, 5.2], [12.785, 13.101, 0.119], [4.754, 8.155, 4.406], [10.132, 3.64, 12.237], [1.686, 0.415, 1.787], [1.81, 5.835, 3.495], [6.691, 2.307, 12.989], [3.347, 10.393, 8.114], [6.303, 9.242, 0.872], [8.92, 13.819, 1.45]]}}, "structure_relaxed_by_dft": {"cubic_cell_side_angstrom": 14.616, "positions_angstrom": {"Ge": [[8.988, 7.676, 4.165], [5.068, 0.151, 10.187], [4.153, 2.494, 13.429], [4.141, 4.123, 9.773], [6.15, 11.025, 12.946], [11.985, 5.906, 9.207], [0.324, 0.422, 5.636], [12.838, 10.228, 2.221], [10.725, 10.299, 6.149], [12.311, 6.682, 6.817], [7.431, 11.635, 4.189], [3.944, 8.438, 14.483], [11.44, 7.739, 12.432], [7.762, 1.404, 2.818], [5.269, 7.827, 10.468], [8.965, 0.824, 10.082], [3.513, 4.544, 12.112], [0.594, 8.092, 4.269], [12.91, 8.049, 3.302], [13.889, 11.607, 4.015], [11.235, 8.144, 5.104], [11.23, 9.979, 13.531], [9.886, 11.563, 4.164], [6.564, 3.955, 9.203], [12.832, 11.516, 6.269], [7.262, 9.431, 7.452], [2.822, 13.206, 0.376], [13.681, 1.043, 7.758], [3.26, 0.789, 11.774], [14.547, 10.09, 0.406], [7.248, 9.284, 4.987], [5.397, 0.876, 2.207], [5.72, 11.388, 7.691], [6.776, 1.892, 10.527], [0.194, 4.096, 3.854], [12.887, 6.515, 14.145]], "Sb": [[6.512, 13.49, 5.907], [1.855, 12.986, 6.71], [5.074, 5.618, 4.485], [14.262, 0.655, 13.562], [9.359, 7.655, 1.473], [12.324, 3.17, 10.558], [8.756, 13.274, 8.525], [2.941, 5.987, 8.176], [10.527, 3.84, 4.051], [2.4, 10.667, 1.306], [10.104, 0.118, 12.418], [1.672, 13.41, 12.577], [8.851, 1.456, 5.28], [10.27, 10.469, 1.48], [2.69, 8.319, 9.997], [9.142, 6.371, 12.089], [1.212, 5.936, 11.836], [1.734, 10.59, 4.147], [10.792, 1.718, 0.504], [3.706, 2.879, 1.526], [5.522, 13.64, 0.248], [10.791, 11.7, 9.777], [2.324, 2.129, 9.526], [5.452, 11.591, 2.338], [13.531, 11.173, 12.802], [13.817, 14.172, 3.306], [4.088, 0.666, 7.749], [0.044, 11.048, 8.101], [10.797, 14.12, 4.253], [9.762, 9.301, 8.488], [11.728, 6.098, 1.928], [12.632, 0.277, 11.19]], "Te": [[0.052, 7.932, 6.851], [5.62, 5.131, 1.736], [0.59, 7.583, 0.133], [12.897, 4.229, 5.945], [8.095, 5.481, 5.256], [7.361, 9.195, 11.258], [8.707, 3.515, 1.448], [12.654, 2.536, 2.461], [0.48, 13.703, 9.169], [14.099, 4.286, 13.376], [10.379, 2.426, 8.559], [9.31, 6.137, 9.344], [4.277, 14.165, 4.223], [6.434, 12.427, 10.095], [5.87, 2.735, 6.921], [11.752, 13.85, 7.05], [3.524, 10.361, 12.545], [12.907, 8.15, 10.343], [6.065, 7.149, 8.005], [9.529, 11.668, 12.282], [5.338, 6.354, 12.683], [0.53, 4.899, 9.264], [1.876, 2.503, 5.208], [12.815, 13.136, 0.108], [4.899, 8.414, 4.195], [10.304, 3.682, 12.522], [1.704, 0.461, 1.82], [2.105, 6.074, 3.456], [6.758, 2.408, 13.107], [3.336, 10.361, 8.023], [6.434, 9.483, 0.609], [9.144, 14.133, 1.578]]}}, "run_times": ["melt and quench on a learned NEP in LAMMPS, and an anneal on PET-MAD-S 1.6, 6 runs (100 atoms): 1,109 to 1,260 s each on 4 vCPUs (AMD EPYC).", "r²SCAN+rVV10 relaxation in VASP, 6 runs (100 atoms): 557 to 1,324 s each on 16 vCPUs (AMD EPYC).", "a step, with no result, 4 runs: 69 to 4,936 s each on 16 vCPUs (AMD EPYC, Intel Xeon).", "r²SCAN+rVV10 elastic constants in VASP, 6 runs (100 atoms): 602 to 1,391 s each on 16 vCPUs (AMD EPYC, Intel Xeon).", "HSE06 levels in VASP, 4 runs (100 atoms): 189 to 214 s each on 16 vCPUs (AMD EPYC).", "r²SCAN optical spectrum in VASP, 4 runs (100 atoms): 304 to 633 s each on 16 vCPUs (AMD EPYC, Intel Xeon)."]}